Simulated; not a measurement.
{"formula": "NiSeO2", "space_group": "C2", "property": "effective masses", "method": {"name": "r²SCAN+U+rVV10 without spin–orbit coupling or phonons, as the bare bands' conductivity masses, averaged over each edge's carriers at 300 K", "program": "The DFT code and BoltzTraP2 26.3.1"}, "notes": ["The layers lie in the bc plane.", "A carrier's mass is the harmonic mean over directions.", "The distance to the next band is the least at one k-point, among the states within 0.1 eV of the edge.", "The moments are held in their order, which a real crystal may have lost at 300 K. Another order, even of nearly the same energy, can halve or double a heavy mass.", "These masses can depend strongly on the U, and with the same U two codes differed by a quarter in one of our tests. Real carriers in such a crystal may hop as small polarons, which are left out.", "The remaining notes are on the crystal's structure and ground state.", "In our tests on oxides of divalent Mn or Ni, the gap in r²SCAN with a U was mostly too narrow, by up to 1.8 eV.", "r²SCAN+U+rVV10 can choose the wrong magnetic order, or give one to a crystal that really has none."], "caution": "Some of these results are doubtful; see the notes after them.", "structure": {"cell": {"a": 11.923, "b": 4.365, "c": 4.9, "beta": 113.22}, "sites": [["Ni", "2a", 0, 0, 0], ["Ni", "2b", 0, 0.3755, 0.5], ["Se", "4c", 0.1518, 0.7271, 0.6578], ["O", "4c", 0.1, 0.0694, 0.7664], ["O", "4c", 0.1431, 0.8248, 0.3095]], "relaxed_in": "r²SCAN+U+rVV10 (U = 2.4 eV on Ni)", "starting_structure": "a calculated one from the Alexandria database"}, "values": {"electron_mass_mₑ": 1.7, "electron_masses_by_direction_mₑ": {"at 4° from the normal to the bc plane": 1.2, "at 4° from c": 1.5, "along b": 4.7}, "electron_mass_within_layers_mₑ": 2.3, "electron_density_of_states_mass_mₑ": 1.9, "effective_density_of_conduction_states_at_300_K_per_cm3": 6.5e+19, "distance_to_the_next_conduction_band_of_its_spin_eV": 0.34, "hole_mass_mₑ": 3.2, "hole_masses_by_direction_mₑ": {"along b": 1.4, "at 15° from c": 5.1, "at 15° from the normal to the bc plane": 16}, "hole_mass_within_layers_mₑ": 2.3, "hole_density_of_states_mass_mₑ": 4.3, "effective_density_of_valence_states_at_300_K_per_cm3": 2.2e+20, "distance_to_the_next_valence_band_of_its_spin_eV": 0.18}, "ground_state": {"method": "r²SCAN+U+rVV10", "program": "dft", "energy_above_hull_meV_per_atom": 392, "magnetic_order": "antiferromagnetic"}, "notes_on_the_results": {"notes": ["The gap of these bands, 1.17 eV, is well under HSE06's, 2.04, but HSE06 can overstate the gaps of such compounds, so either may be the nearer.", "The magnetic cell is twice as large as the crystal's primitive cell. That folds the bands, so the next band can be the same one, brought from another wavevector."], "on_the_method": {"known_error": "We have no test on magnets or on bands as narrow as its holes', whose masses depend strongly on the functional and the U, and whose real carriers often hop as small polarons."}}, "run_times": {"this_property": ["r²SCAN+U+rVV10 single point with band energies, 6 runs (16 atoms, 160 k-points, spin-polarised): from 11 s (bands at 1 k-point) to 91 s (bands at 320 k-points) on 16 vCPUs, summing to 5.0 min.", "BoltzTraP2, band interpolation and Boltzmann transport (16 atoms, 10 bands, 573 irreducible k-points): 7 s on 4 vCPUs (AMD EPYC).", "Together these used 81 vCPU-minutes."]}}